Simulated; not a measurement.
{"formula": "AlN", "space_group": "R3m", "property": "lattice thermal conductivity", "of": {"temperature_K": 300}, "method": {"name": "the phonons' Boltzmann equation with three-phonon, four-phonon and isotope scattering, and wave-like tunnelling between branches, on forces from r²SCAN", "program": "The DFT code, phono3py 4.13 and FourPhonon 1.3, with our own scripts for the force constants", "known_error": "In our test of r²SCAN near 300 K on 44 crystals that are bonded in three dimensions, it lay typically 13% above single crystals' measured values and 50% above polycrystals', and one in ten was off by a factor of 2."}, "notes": ["The conductivity is a mean over directions, for the perfect lattice as it is at 0 K, whether or not that survives to this temperature.", "The force constants were fitted to the forces in 142 randomly displaced supercells, with Born charges found by perturbation theory with r²SCAN.", "The strongest bonds set the cubic forces' share, which says little of a loosely held atom.", "The carriers' medians are weighted by the heat that each mode carries, and that of the free path needn't be the product of the other two. These medians follow whichever modes still carry the heat, so more scattering can raise them.", "Branches are counted from the lowest at each wavevector.", "The phonons' mesh has 867 wavevectors, and a listed mode's share of the heat is that of all its equivalent wavevectors together. The modes nearest Γ also stand for the longer waves that the mesh misses, so their shares, and those of the lowest frequencies, depend on the mesh.", "The grains' walls are taken to scatter every phonon. The values by axis within one grain include tunnelling.", "An element's sites are numbered in the order in which the structure lists them.", "Wavevectors q are in the reciprocal axes of the conventional cell.", "The remaining notes are on the crystal's structure and ground state.", "The gap in r²SCAN is typically 20 to 30% too narrow, by our tests."], "caution": "The crystal's structure or ground state is in some doubt; see the notes after the results.", "values": {"conductivity_W_per_m_K": 230, "conductivity_by_axis_W_per_m_K": {"a": 250, "b": 250, "c": 190}, "isotopically_pure_conductivity_W_per_m_K": 230, "conductivity_in_100_nm_grains_W_per_m_K": 82, "conductivity_by_axis_within_one_100_nm_grain_W_per_m_K": {"a": 92, "b": 92, "c": 62}, "frequency_below_which_heat_is_carried_in_100_nm_grains_cm-1": {"50%": 278, "90%": 459}, "percent_of_heat_by_the_lowest_three_branches_in_100_nm_grains": 30, "lattice_thermal_diffusivity_mm2_per_s": 96, "isochoric_heat_capacity_MJ_per_m3_K": 2.38, "heat_carriers": {"median_free_path_nm": 170, "median_speed_km_per_s": 6.0, "median_lifetime_ps": 28, "percent_of_heat_capacity_that_carries_half_the_heat": 4.7}, "frequency_below_which_heat_is_carried_cm-1": {"50%": 203, "90%": 392}, "percent_of_heat_by_frequency_cm-1": {"0 to 50": 4, "50 to 100": 15, "100 to 150": 17, "150 to 200": 13, "200 to 250": 16, "250 to 300": 13, "300 to 350": 8, "350 to 400": 6, "400 to 450": 3, "450 to 500": 3, "over 500": 3}, "percent_of_heat_by_branch": {"1": 16, "2": 16, "3": 15, "4": 12, "5": 9, "6": 5, "7 to 30": 28}, "modes_that_carry_the_most_heat": [{"branch": 3, "at": "q = (1/17, 0, 0)", "equivalent_wavevectors": 6, "frequency_cm-1": 82, "speed_km_per_s": 11, "lifetime_ps": 220, "percent_of_heat": 5.0}, {"branch": 4, "at": "q = (0, 1/17, 1)", "equivalent_wavevectors": 6, "frequency_cm-1": 120, "speed_km_per_s": 10, "lifetime_ps": 120, "percent_of_heat": 2.5}, {"branch": 2, "at": "q = (1/17, 0, 0)", "equivalent_wavevectors": 6, "frequency_cm-1": 46, "speed_km_per_s": 6.2, "lifetime_ps": 280, "percent_of_heat": 2.1}, {"branch": 4, "at": "q = (1/17, 0, 1)", "equivalent_wavevectors": 6, "frequency_cm-1": 122, "speed_km_per_s": 9.8, "lifetime_ps": 100, "percent_of_heat": 2.0}, {"branch": 1, "at": "q = (1/17, 0, 0)", "equivalent_wavevectors": 6, "frequency_cm-1": 44, "speed_km_per_s": 6.0, "lifetime_ps": 280, "percent_of_heat": 2.0}, {"branch": 5, "at": "q = (1/17, 1/17, 1)", "equivalent_wavevectors": 12, "frequency_cm-1": 161, "speed_km_per_s": 9.7, "lifetime_ps": 48, "percent_of_heat": 1.4}, {"branch": 1, "at": "q = (1/17, 1/17, 1)", "equivalent_wavevectors": 12, "frequency_cm-1": 98, "speed_km_per_s": 6.5, "lifetime_ps": 100, "percent_of_heat": 1.3}, {"branch": 1, "at": "q = (0, 1/17, 1)", "equivalent_wavevectors": 6, "frequency_cm-1": 73, "speed_km_per_s": 6.3, "lifetime_ps": 140, "percent_of_heat": 1.1}], "heat_capacity_weighted_anharmonic_linewidth_percent_of_frequency": 0.18, "cubic_forces_at_classical_thermal_displacements_percent_of_harmonic": 12, "four_phonon_percent_of_heat_carrying_phonons_scattering": 2, "tunnelling_percent_of_conductivity": 0}, "measured": ["Measured on AlN (P63mc): thermal conductivity 250 W/(m K) (ceramic).", "Measured on AlN (hexagonal, P63mc): thermal conductivity 285 W/(m K).", "Measured on AlN (wurtzite, P63mc): thermal conductivity 2.5 W/(cm K) (single crystal, 300 K).", "Measured on AlN (P63mc): thermal conductivity 260 W/(m K) (substrate ceramic).", "Measured on AlN (phase not stated): thermal conductivity 185 W/(m K) (ceramic, sintered with 5% YF3, yttrium aluminate second phase)."], "structure": {"cell": {"a": 3.096, "c": 37.681}, "sites": [["Al", "3a", 0, 0, 0], ["Al", "3a", 0, 0, 0.1332], ["Al", "3a", 0, 0, 0.2664], ["Al", "3a", 0, 0, 0.5329], ["Al", "3a", 0, 0, 0.733], ["N", "3a", 0, 0, 0.0828], ["N", "3a", 0, 0, 0.216], ["N", "3a", 0, 0, 0.4828], ["N", "3a", 0, 0, 0.6829], ["N", "3a", 0, 0, 0.9496]], "relaxed_in": "r²SCAN", "starting_structure": "a calculated one from the Open Quantum Materials Database"}, "ground_state": {"method": "r²SCAN", "program": "dft", "energy_above_hull_meV_per_atom": 16, "magnetic_order": "none"}, "notes_on_the_results": {"notes": ["The conductivity would be 2% higher without four-phonon scattering, and 8% lower in the relaxation-time approximation.", "Our own correction for the longest sound waves, which phono3py's mesh samples poorly, gives 9% of the conductivity.", "By the fitted force constants, the lowest optical mode at Γ is 144 cm⁻¹, moving the atoms mostly perpendicular to c, with 68% of its kinetic energy on Al (27% on Al4 and 22% on Al5) and 32% on N (13% on N2); and the lowest mode of the waves that double the cell, at q = (0, 0, 3/2), is 77 cm⁻¹, moving the atoms mostly perpendicular to c, with 66% of its kinetic energy on Al (27% on Al4 and 18% on Al2) and 34% on N (13% on N2 and 10% on N3). A mode can be low because its atoms are heavy, so these shares needn't show which atom is held most loosely.", "A separate calculation of its harmonic spectrum, by frozen waves, found no imaginary mode at its own wavevectors.", "The remaining notes are on the crystal's structure and ground state.", "The crystal lies 16 meV per atom above another structure of this formula, a measured one (COD 9008860) in space group P6_3mc."]}, "run_times": {"this_property": ["Drawing of randomly displaced supercells: 1 s on 4 vCPUs (AMD EPYC).", "r²SCAN single point, 142 runs: from 5 s (30 atoms, 9 k-points) to 15 s (40 atoms, 12 k-points) on 4 vCPUs (AMD EPYC), summing to 20 min.", "r²SCAN single point, 4 runs: from 6 s (30 atoms, 32 k-points) to 10 s (50 atoms, 24 k-points) on 16 vCPUs (AMD EPYC), summing to 31 s.", "r²SCAN DFPT permittivity and Born charges with their ground state (10 atoms, 121 k-points, further k-points of its own for the field's response): 7 s on 16 vCPUs (AMD EPYC).", "phono3py and FourPhonon, phonon Boltzmann transport with three-phonon scattering and randomly sampled four-phonon processes, after a fit of force constants to given forces (10 atoms, 867 three-phonon q-points): 3.4 min on 16 vCPUs (AMD EPYC).", "Together these used 2.4 vCPU-hours."]}}